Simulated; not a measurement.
{"formula": "SiAsTe3", "space_group": "R-3", "property": "quasiparticle band gap", "method": {"name": "G₀W₀ from r²SCAN, without phonons or spin–orbit coupling, but for the values that name the coupling", "program": "dft", "known_error": "In our tests on 16 semiconductors with heavy atoms, none an oxide, G₀W₀ from r²SCAN missed the measured band gap by 0.2 eV on average without spin–orbit coupling, and by 0.13 with it."}, "notes": ["Those differ slightly, which adds to the error of any difference between the runs, and can by itself fail a check.", "For the gap with spin–orbit coupling, each band edge is moved as the coupling moves it in r²SCAN.", "The DFT code gives the quasiparticle levels, and our own scripts extrapolate them in plane waves and k-points and interpolate them onto a denser mesh of k-points.", "Coordinates of k are in the reciprocal axes of the conventional cell."], "structure": {"cell": {"a": 6.964, "c": 21.235}, "sites": [["Si", "6c", 0, 0, 0.0537], ["As", "6c", 0, 0, 0.3317], ["Te", "18f", 0.0026, 0.3488, 0.9127]], "relaxed_in": "r²SCAN+rVV10", "starting_structure": "a guess, made by putting other elements into another crystal's structure, and relaxing or resizing it with learned potentials"}, "values": {"band_gap_eV": 1.05, "gap_type": "indirect", "valence_top_at": "near k = (0.18, −0.06, 1.3)", "conduction_bottom_at": "zone-boundary point k = (0, 0, 1.5)", "least_direct_gap_eV": 1.17, "least_direct_gap_at": "zone-boundary point k = (0, 0, 1.5)", "numerical_error_eV": 0.06, "quasiparticle_weight_at_valence_top": 0.76, "quasiparticle_weight_at_conduction_bottom": 0.77, "gap_between_the_same_states_in_r²SCAN_eV": 0.79, "gap_between_the_same_states_with_bare_exchange_eV": 4.7, "band_gap_with_spin_orbit_eV": 0.94, "gap_type_with_spin_orbit": "indirect, but nearly direct", "least_direct_gap_with_spin_orbit_eV": 0.99}, "ground_state": {"method": "r²SCAN+rVV10", "program": "dft", "energy_above_hull_meV_per_atom": 2, "band_gap_eV": 0.78, "band_gap_with_spin_orbit_eV": 0.67, "magnetic_order": "none"}, "notes_on_the_results": {"notes": ["G₀W₀ starts from r²SCAN without rVV10, whose gap on this structure is 0.79 eV.", "At their nearest, the two edges' k-points lie 0.17 Å⁻¹ apart.", "On 50 k-points, with the screening and the empty bands cut off at 100 eV, G₀W₀'s gap is an unconverged 1.07 eV. Extrapolating the mesh, from 16 and 50 points, changes that by −0.01 eV. Extrapolating the basis, by runs with harder PAW files and cutoffs of up to 260 eV on a coarser mesh, and by a remainder that is fitted to higher cutoffs in small cells, changes it by −0.01 eV. An edge lies between the mesh's points, where the correction is interpolated. The numerical error is about ±0.06 eV, mostly from the basis."]}, "run_times": {"this_property": ["G₀W₀@r²SCAN quasiparticle energies with their ground state, 2 runs (10 atoms, 742 bands, 100 eV screening cutoff): 12 s (4 k-points) and 31 s (16 k-points) on 4 vCPUs (AMD EPYC).", "G₀W₀@r²SCAN quasiparticle energies with their ground state (10 atoms, 50 k-points, 742 bands, 100 eV screening cutoff): 28 s on 16 vCPUs (AMD EPYC).", "G₀W₀@r²SCAN quasiparticle energies with their ground state, 2 runs (10 atoms, 4 k-points): 1.7 min (793 bands, 105 eV screening cutoff) and 5.7 min (1,498 bands, 165 eV screening cutoff) on 4 vCPUs (AMD EPYC).", "G₀W₀@r²SCAN quasiparticle energies with their ground state (10 atoms, 4 k-points, 2,897 bands, 260 eV screening cutoff): 6.9 min on 16 vCPUs (AMD EPYC).", "r²SCAN+rVV10 single point with band energies, 2 runs (10 atoms, 98 k-points): 11 s (bands at 2 k-points) and 12 s (bands at 8 k-points) on 4 vCPUs (AMD EPYC).", "r²SCAN single point, 2 runs (10 atoms): 8 s (50 k-points) and 16 s (162 k-points) on 4 vCPUs (AMD EPYC).", "r²SCAN single point with band energies, 2 runs (10 atoms, 98 k-points): 9 s (bands at 89 k-points) and 10 s (bands at 67 k-points) on 16 vCPUs (AMD EPYC).", "r²SCAN single point with band energies, 3 runs (10 atoms, 98 k-points): from 13 s (bands at 19 k-points) to 18 s (bands at 45 k-points) on 4 vCPUs (AMD EPYC), summing to 44 s.", "r²SCAN+SOC single point with band energies (10 atoms, 4×4×4 k-mesh, with a search for the band edges over many further k-points): 28 s on 16 vCPUs (AMD EPYC).", "Together these used 2.8 vCPU-hours."]}}